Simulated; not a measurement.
{"formula": "Ag2Al2SnS6", "space_group": "C2/m", "property": "lattice thermal conductivity", "of": {"temperature_K": 300}, "method": {"name": "the phonons' Boltzmann equation with three-phonon, four-phonon and isotope scattering, and wave-like tunnelling between branches, on forces from r²SCAN", "program": "The DFT code, phono3py 4.13 and FourPhonon 1.3, with our own scripts for the force constants", "known_error": "In our test of r²SCAN near 300 K on 7 crystals with such strongly damped phonons, it was typically a factor of 1.4 from the measured value, and mostly too low. Our tests had no runs at half the displacements."}, "notes": ["The crystal is taken as perfectly ordered, and any mixing of its elements on one kind of site, as in a solid solution, would usually lower the conductivity, and greatly if their masses differ widely.", "The conductivity is a mean over directions, for the perfect lattice as it is at 0 K, whether or not that survives to this temperature.", "The force constants were fitted to the forces in 128 randomly displaced supercells, with Born charges found by perturbation theory with r²SCAN.", "The strongest bonds set the cubic forces' share, which says little of a loosely held atom.", "The carriers' medians are weighted by the heat that each mode carries, and that of the free path needn't be the product of the other two. These medians follow whichever modes still carry the heat, so more scattering can raise them.", "Branches are counted from the lowest at each wavevector.", "The phonons' mesh has 810 wavevectors, and a listed mode's share of the heat is that of all its equivalent wavevectors together. The modes nearest Γ also stand for the longer waves that the mesh misses, so their shares, and those of the lowest frequencies, depend on the mesh. The four-phonon rates are sampled at random, so the lifetime and share of a mode that is scattered mostly that way can be far off.", "Tunnelling between branches is in the conductivity, and is left out of the shares of the heat and of the medians.", "An element's sites are numbered in the order in which the structure lists them.", "Wavevectors q are in the reciprocal axes of the conventional cell.", "The values leave out spin–orbit coupling.", "The remaining notes are on the crystal's structure and ground state.", "r²SCAN puts Cu's and Ag's filled d levels too high, so such a compound's gap is typically 0.6 to 1.1 eV too narrow, and can close."], "caution": "Some of these results are doubtful; see the notes after them.", "values": {"conductivity_W_per_m_K": 3.0, "conductivity_by_axis_W_per_m_K": {"a": 3.0, "b": 3.0, "c": 3.0}, "principal_conductivities_W_per_m_K": [2.6, 3.0, 3.5], "isotopically_pure_conductivity_W_per_m_K": 3.1, "conductivity_in_100_nm_grains_W_per_m_K": 2.4, "conductivity_by_axis_within_one_100_nm_grain_W_per_m_K": {"a": 2.5, "b": 2.4, "c": 2.2}, "frequency_below_which_heat_is_carried_in_100_nm_grains_cm-1": {"50%": 80, "90%": 215}, "percent_of_heat_by_the_lowest_three_branches_in_100_nm_grains": 13, "lattice_thermal_diffusivity_mm2_per_s": 1.8, "isochoric_heat_capacity_MJ_per_m3_K": 1.67, "heat_carriers": {"median_free_path_nm": 16, "median_speed_km_per_s": 2.7, "median_lifetime_ps": 5.3, "percent_of_heat_capacity_that_carries_half_the_heat": 2.3}, "frequency_below_which_heat_is_carried_cm-1": {"50%": 72, "90%": 179}, "percent_of_heat_by_frequency_cm-1": {"0 to 50": 34, "50 to 100": 42, "100 to 150": 12, "150 to 200": 3, "200 to 250": 3, "250 to 300": 3, "over 300": 3}, "percent_of_heat_by_branch": {"1": 17, "2": 3, "3": 3, "4": 4, "5": 18, "6": 19, "7 to 33": 36}, "modes_that_carry_the_most_heat": [{"branch": 1, "at": "q = (1/9, 1/5, 0)", "equivalent_wavevectors": 4, "frequency_cm-1": 13, "speed_km_per_s": 4.9, "lifetime_ps": 62, "percent_of_heat": 7.5}, {"branch": 2, "at": "q = (1/9, 0, −1/9)", "equivalent_wavevectors": 2, "frequency_cm-1": 20, "speed_km_per_s": 5.9, "lifetime_ps": 18, "percent_of_heat": 1.7}, {"branch": 1, "at": "q = (0, 1/5, 1/9)", "equivalent_wavevectors": 4, "frequency_cm-1": 18, "speed_km_per_s": 2.5, "lifetime_ps": 39, "percent_of_heat": 1.2}, {"branch": 4, "at": "q = (0, 1/5, 0)", "equivalent_wavevectors": 2, "frequency_cm-1": 29, "speed_km_per_s": 3.0, "lifetime_ps": 31, "percent_of_heat": 0.9}, {"branch": 2, "at": "q = (0, 1/5, 0)", "equivalent_wavevectors": 2, "frequency_cm-1": 18, "speed_km_per_s": 2.5, "lifetime_ps": 44, "percent_of_heat": 0.9}, {"branch": 1, "at": "q = (1/9, 0, 1/9)", "equivalent_wavevectors": 2, "frequency_cm-1": 20, "speed_km_per_s": 3.0, "lifetime_ps": 44, "percent_of_heat": 0.9}, {"branch": 1, "at": "q = (1/9, 0, 0)", "equivalent_wavevectors": 2, "frequency_cm-1": 12, "speed_km_per_s": 5.4, "lifetime_ps": 9.6, "percent_of_heat": 0.8}, {"branch": 1, "at": "q = (0, 1/5, 2/9)", "equivalent_wavevectors": 4, "frequency_cm-1": 19, "speed_km_per_s": 2.8, "lifetime_ps": 27, "percent_of_heat": 0.8}], "heat_capacity_weighted_anharmonic_linewidth_percent_of_frequency": 4.7, "that_linewidth_without_four_phonon_scattering_percent": 2.0, "cubic_forces_at_classical_thermal_displacements_percent_of_harmonic": 17, "four_phonon_percent_of_heat_carrying_phonons_scattering": 16, "tunnelling_percent_of_conductivity": 8}, "structure": {"cell": {"a": 6.224, "b": 10.714, "c": 7.359, "beta": 98.78}, "sites": [["Ag", "4g", 0, 0.1765, 0], ["Al", "4h", 0, 0.3422, 0.5], ["Sn", "2c", 0, 0, 0.5], ["S", "4i", 0.3753, 0, 0.6885], ["S", "8j", 0.1399, 0.1767, 0.3166]], "relaxed_in": "r²SCAN", "starting_structure": "a calculated one from the Alexandria database"}, "ground_state": {"method": "r²SCAN", "program": "dft", "energy_above_hull_meV_per_atom": 69, "magnetic_order": "none"}, "notes_on_the_results": {"notes": ["Each supercell was also run at half its displacements. The harmonic constants were fitted to the combination of both sets of forces in which the quartic ones cancel.", "The direction of the lowest principal value lies 39° from c.", "The conductivity would be 54% higher without four-phonon scattering, and 2% lower in the relaxation-time approximation. The rise without four-phonon scattering is more than those collisions' share suggests, partly since it rests on modes with little other scattering, which are sampled coarsely.", "Our own correction for the longest sound waves, which phono3py's mesh samples poorly, gives 7% of the conductivity.", "The grains' walls are taken to scatter every phonon. The conductivity in grains includes 0.23 W/(m K) of tunnelling, which was calculated again with the walls' scattering added to the modes' widths. The values by axis within one grain include tunnelling.", "Tunnelling isn't calculated again for the mean values without four-phonon scattering and with one isotope of each element, but is held at 0.23 W/(m K).", "By the fitted force constants, the lowest optical mode at Γ is 25 cm⁻¹, moving the atoms mostly along a, with 99% of its kinetic energy on Ag; and the lowest mode of the waves that double the cell, at q = (0, 0, 1/2), is 3 cm⁻¹, moving the atoms mostly along a, with 51% of its kinetic energy on S (32% on S2 and 19% on S1), 33% on Sn and 16% on Al. Under 40 cm⁻¹ the fit can be off by tens of cm⁻¹, and can hide a weak instability. A mode can be low because its atoms are heavy, so these shares needn't show which atom is held most loosely.", "At 300 K its phonons are strongly damped. Heat then also shifts their frequencies, which is left out, and can change the value by a third or more.", "The fitted force constants give no imaginary phonon.", "Its harmonic spectrum, by frozen waves, leaves it unsettled whether any mode is imaginary. The lowest came out at 1i cm⁻¹ at q = (0, 0, 1/2)."]}, "run_times": {"this_property": ["Drawing of randomly displaced supercells: 2 s on 4 vCPUs (Intel Xeon).", "r²SCAN single point, 114 runs: from 7 s (33 atoms, 12 k-points) to 65 s (55 atoms, 18 k-points) on 16 vCPUs, summing to 23 min.", "r²SCAN single point, 18 runs: from 16 s (33 atoms, 9 k-points) to 23 s (44 atoms, 6 k-points) on 4 vCPUs (AMD EPYC), summing to 6.2 min.", "r²SCAN DFPT permittivity and Born charges with their ground state (11 atoms, 63 k-points, further k-points of its own for the field's response): 20 s on 16 vCPUs (AMD EPYC).", "r²SCAN single point, 128 runs: from 15 s (44 atoms, 6 k-points) to 2.6 min (55 atoms, 9 k-points) on 4 vCPUs (Intel Xeon), summing to 1.7 h.", "phono3py and FourPhonon, phonon Boltzmann transport with three-phonon scattering and randomly sampled four-phonon processes, after a fit of force constants to given forces (11 atoms, 810 three-phonon q-points): 6.7 min on 16 vCPUs (Intel Xeon).", "Together these used 15 vCPU-hours."]}}